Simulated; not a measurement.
{"formula": "Mo2Co6P3", "space_group": "Pmmn", "property": "relaxed structure and formation energy", "method": {"name": "r²SCAN", "program": "dft", "known_error": "On magnetic metals in our tests, it missed measured formation enthalpies by 0.08 eV per atom and volumes by 2% on average. Its competing phases and elements may have used any of our builds. Put on one zero, their energies agreed within 0.13 meV per atom in nine of ten, but about one magnetic run in fifty ended in another state."}, "notes": ["A learned potential took the relaxation's first steps, and DFT finished it. No distortion of lower symmetry was looked for, except any that an order of spins or orbitals brings, so the crystal may be unstable against one.", "The hull is built from a list of measured and predicted phases of these elements, in the same method. Most of those were relaxed by a learned potential and then loosely by DFT, which in a few left the potential's cell as it was.", "In our tests the cohesive energies of 22 transition metals missed by 0.4 eV per atom on average, and a compound carries its elements' errors in proportion.", "The states at the Fermi level are averaged over about 0.1 eV.", "A label such as Co1 counts that element's sites, in the structure's order.", "The formation energy is relative to bcc Mo, ferromagnetic fcc Co (lower in r²SCAN than its usual form) and black P (measured enthalpies usually start from red P or else from white P, which lies higher).", "Our list of phases has no other structure of this formula, so none was compared.", "r²SCAN puts the magnetic metals Cr, Fe and Co too low in energy beside many of their compounds, so one that has been made can seem unstable, most of all where that element is among its competing phases. In our tests, the formation energies of CoSb, Co₂P, Zr₂Co, HfCo₂, FeGe, FeSi and Cr₃Si lay about 0.1 to 0.2 eV per atom above measured ones, but those of Pt's alloys with Cr or Fe (CrPt₃, FePt, FePt₃ and Fe₃Pt) lay about as far below.", "r²SCAN can give a metal moments that are too large, or that the real one lacks, and can choose the wrong order."], "structure": {"origin_choice": 2, "cell": {"a": 3.502, "b": 12.662, "c": 5.676}, "sites": [["Mo", "4e", 0.25, 0.0792, 0.1163], ["Co", "2a", 0.25, 0.25, 0.7128], ["Co", "2b", 0.25, 0.75, 0.9449], ["Co", "4e", 0.25, 0.0403, 0.6233], ["Co", "4e", 0.25, 0.6512, 0.5571], ["P", "2a", 0.25, 0.25, 0.3127], ["P", "4e", 0.25, 0.6157, 0.1832]], "relaxed_in": "r²SCAN", "before_relaxation": {"source": "a guess, made by putting other elements into another crystal's structure, and relaxing or resizing it with learned potentials", "space_group": "Pmmn", "origin_choice": 2, "cell": {"a": 3.464, "b": 12.716, "c": 5.651}, "sites": [["Mo", "4e", 0.25, 0.0782, 0.1197], ["Co", "2a", 0.25, 0.25, 0.7116], ["Co", "2b", 0.25, 0.75, 0.9432], ["Co", "4e", 0.25, 0.0395, 0.6309], ["Co", "4e", 0.25, 0.6508, 0.5589], ["P", "2a", 0.25, 0.25, 0.3128], ["P", "4e", 0.25, 0.618, 0.1858]]}}, "values": {"formation_energy_eV_per_atom": -0.334, "energy_above_hull_meV_per_atom": 94, "cohesive_energy_eV_per_atom": 4.86, "band_gap_eV": 0.0, "states_at_fermi_level_per_eV_per_atom": 0.7, "unenhanced_sommerfeld_coefficient_mJ_per_K2_per_mol_of_atoms": 1.64, "density_g_per_cm3": 8.42, "volume_Å3_per_atom": 11.44, "magnetic_order": "ferromagnetic", "kind_of_order_is_decided_in_this_method": true, "net_moment_μB_per_formula_unit": 6.81, "dimensions_of_bonding": 3, "is_polar": false, "nearest_neighbours_Å": {"Co–P": 2.17, "Mo–P": 2.43}, "neighbours": {"Mo": "4 P (1 at 2.43, 2 at 2.48 and 1 at 2.50 Å), 8 Co at 2.71 to 2.92 Å and 2 Mo at 2.97 Å", "Co1": "5 P (1 at 2.27 and 4 at 2.51 Å) and 8 Co (2 at 2.62, 4 at 2.64 and 2 at 2.70 Å)", "Co2": "4 P (2 at 2.17 and 2 at 2.28 Å), 4 Co (2 at 2.53 and 2 at 2.62 Å) and 4 Mo at 2.80 Å [CoP₄ tetrahedron, angles 100 to 114°]", "Co3": "2 P at 2.28 Å, 6 Co at 2.45 to 2.70 Å and 4 Mo (2 at 2.75, 1 at 2.84 and 1 at 2.92 Å)", "Co4": "3 P (1 at 2.17 and 2 at 2.28 Å), 7 Co at 2.45 to 2.64 Å and 2 Mo at 2.71 Å", "P1": "7 Co (1 at 2.27 and 6 at 2.28 Å) and 2 Mo at 2.43 Å", "P2": "6 Co (2 at 2.17, 2 at 2.28 and 2 at 2.51 Å) and 3 Mo (2 at 2.48 and 1 at 2.50 Å)"}, "lowest_mixture_of_other_formulas": [{"formula": "MoCoP", "space_group": "Pnma", "share_of_atoms": 0.545, "formation_energy_eV_per_atom": -0.557, "structure_is_from": "the Materials Project"}, {"formula": "Co2P", "space_group": "Fm-3m", "share_of_atoms": 0.273, "formation_energy_eV_per_atom": -0.455, "structure_is_by_analogy": true}, {"formula": "Co", "share_of_atoms": 0.182}], "energy_above_that_mixture_meV_per_atom": 94}, "notes_on_the_results": {"notes": ["Through its 4 P, Mo shares edges with 2 Mo and 4 Co, and corners with 3 Mo (Mo–P–Mo 90 to 125°) and 17 Co. Through its 2 to 5 P, each Co shares edges with 0 to 4 Mo and 1 to 10 Co, and corners with 2 to 10 Mo and 6 to 14 Co (Co–P–Co 67 to 143°).", "The Co₂P in the mixture lies 50 meV per atom below a measured form, which is in space group Pnma (COD 9009202).", "The relaxed crystal is itself among the listed phases, one built by analogy with a form of Mo₂Ni₆P₃."]}, "run_times": {"relaxation_and_ground_state": ["The learned potential PET-OMat, first guess at the structure, which DFT may not use (22 atoms): 11 s on 4 vCPUs (Intel Xeon).", "r²SCAN single point, 2 runs (22 atoms): 35 s (120 k-points, light settings) and 45 s (40 k-points, spin-polarised) on 4 vCPUs (Intel Xeon).", "r²SCAN single point, 45 runs (spin-polarised): from 16 s (22 atoms, 120 k-points, light settings) to 2.2 min (22 atoms, 360 k-points) on 16 vCPUs, summing to 37 min.", "r²SCAN relaxation, 5 runs: from 30 s (22 atoms, 160 k-points, 7 steps) to 9.0 min (44 atoms, 96 k-points, spin-polarised, 11 steps) on 16 vCPUs (Intel Xeon), summing to 15 min.", "r²SCAN single point (22 atoms, 120 k-points, spin-polarised, light settings): 8.0 min on 16 vCPUs (Intel Xeon).", "r²SCAN single point with band energies (22 atoms, 360 k-points, bands at 187 k-points, spin-polarised): 1.8 min on 16 vCPUs (Intel Xeon).", "Together these used 17 vCPU-hours."]}}